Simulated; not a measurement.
{"formula": "SrBi2SnO6", "space_group": "R3", "property": "band gap", "method": {"name": "HSE06, without phonons or spin–orbit coupling, but for the values that name the coupling", "program": "our DFT code", "known_error": "In our tests on 56 compounds of Tl, Pb or Bi, HSE06 without spin–orbit coupling missed the measured gap by 0.5 eV on average, and was usually too wide."}, "notes": ["HSE06's band edges were sought on its k-mesh, at points where the ground state's bands lie at or near their edges, and where its own levels pointed to a narrower gap. So a place that symmetry doesn't fix is usually taken from those bands, and is only rough.", "The change that spin–orbit coupling makes to the gap is from HSE06 made self-consistent with it.", "In our tests on 16 gaps under 4 eV, HSE06 with the coupling was 0.2 eV narrower than measured on average, and it can be 1 eV narrower in an ionic crystal.", "Coordinates of k are in the reciprocal axes of the conventional cell."], "structure": {"cell": {"a": 6.002, "c": 15.032}, "sites": [["Sr", "3a", 0, 0, 0], ["Bi", "3a", 0, 0, 0.2215], ["Bi", "3a", 0, 0, 0.7227], ["Sn", "3a", 0, 0, 0.5153], ["O", "9b", 0.0041, 0.4045, 0.7881], ["O", "9b", 0.0768, 0.6665, 0.281]], "relaxed_in": "r²SCAN", "starting_structure": "a calculated one from the Alexandria database"}, "values": {"band_gap_eV": 4.09, "gap_type": "indirect", "valence_top_at": "Γ", "conduction_bottom_at": "zone-boundary point k = (0, 0.5, 1)", "least_direct_gap_eV": 4.14, "least_direct_gap_at": "near k = (0.09, 0.44, 0.99)", "band_gap_with_spin_orbit_eV": 3.49, "gap_type_with_spin_orbit": "indirect, but nearly direct", "least_direct_gap_with_spin_orbit_eV": 3.51}, "ground_state": {"method": "r²SCAN", "program": "our DFT code", "energy_above_hull_meV_per_atom": 87, "band_gap_eV": 3.39, "band_gap_with_spin_orbit_eV": 2.82, "magnetic_order": "none"}, "repeats": [{"of": "relaxation and ground state", "report": ["VASP relaxed SrBi₂SnO₆ again in r²SCAN, from our DFT code's structure but with its own starting spins, with VASP's own PAW files and energies of the elements. Our DFT code's values are in brackets.", "It has space group R3, with a = 6.001 Å (6.002 Å), c = 15.045 Å (15.032 Å), and no atom shifted by more than 0.004 Å within the cell.", "Formation energy: −1.797 eV per atom (−1.796).", "Volume: 15.64 Å³ per atom (15.63).", "Gap in HSE06: 4.09 eV (4.09).", "Gap in r²SCAN: 3.37 eV (3.39).", "For the gap, VASP ran HSE06 on a coarse k-mesh. Its gap is corrected by the change in our DFT code's from that mesh to the ground state's, which is under 0.01 eV."], "run_times": {"this_calculation": ["The learned potential PET-OMat, finite-difference Hessian to precondition DFT's relaxation (10 atoms): 7 s on 4 vCPUs (Intel Xeon).", "Our DFT code, HSE06 single point with band energies (10 atoms, 16 k-points, bands at 3 k-points): 13 s on 16 vCPUs (AMD EPYC)."]}}], "run_times": {"this_property": ["Our DFT code, HSE06 single point with band energies, 2 runs (10 atoms, 3×3×3 k-mesh): 16 s (bands at 4 k-points) and 18 s (bands at 5 k-points) on 16 vCPUs (AMD EPYC).", "Our DFT code, HSE06+SOC single point with band energies (10 atoms, 3×3×3 k-mesh, bands at 4 k-points): 1.7 min on 16 vCPUs (AMD EPYC).", "Together these used 36 vCPU-minutes."]}}